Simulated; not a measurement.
{"material": "amorphous Si₀.₈Ti₀.₂O₁.₇₁N₀.₁₉ on 4H-SiC", "family": "amorphous insulators on GaN and silicon carbide", "design": {"channel": "4H-SiC", "host": "Si", "guest": "Ti", "share": 0.2, "nitrogen": 0.1}, "what": "one cell of amorphous Si₀.₈Ti₀.₂O₁.₇₁N₀.₁₉", "formula": "Ti8N8O68Si32", "method": "Quenched from the melt with the learned potential PET-MAD, which also gave the vibrations, and relaxed with its cell in r²SCAN (our DFT code). The gap with vibrations is from one snapshot, so its difference from the gap at rest is noisy. A gap is at Γ. It passes over one filled level for every 20 anions, and up to as many empty ones that are spread over fewer than ten atoms. The optical permittivity is from r²SCAN in VASP.", "check_against_measurements": {"summary": "Barriers for holes were compared with 18 photoemission values from three groups, mostly of simple oxides on GaN. A change of insulator within one group's values was 0.63 eV off, against 1.03 eV for predicting no change, but among the metal oxides alone it was hardly better than predicting no change. Barriers for electrons failed the same check (1.6 eV off, no better than no change), and oxynitrides, the interface's own dipole and the other properties are unchecked.", "properties": {"barrier for holes": {"bar": "missed, with an error in a change of 0.63 eV, where 0.5 was allowed and predicting no change gives 1.03", "least_change_taken_as_resolved": "0.65 eV"}}, "failed": {"barrier for electrons": "an error in a change of 1.63 eV, against a bar of 0.50 and 1.60 for predicting no change"}}, "known_limit": "Against 12 measured cases on GaN and SiC, ten of this method's conduction edges were within about 0.8 eV, as often high as low. MgO's was about 3 eV too low, and that of an oxide of Al and Ti 1.5 eV too high. So a change in the barrier for electrons between insulators was no better than predicting none.", "caveats": ["By our own rule, a cell is partly crystallised if its cations' strongest Bragg peak is over half a perfect crystal's. Glassy ones have 0.15 to 0.4 of it, and some lie between.", "The hybrid's gaps of these glasses can miss those of real films by about 2 eV either way. Silica's is 9.9 eV against a measured 8.9 (Afanas'ev and Stesmans, 2000), and MgO's barriers on GaN are 2.3 eV for holes and 0.1 for electrons, against a measured 1.2 and 2.8 (Supardan and colleagues, 2019)."], "quench_ps": 13.8, "partly_crystallised": false, "density_g_cm3": 2.529, "optical_permittivity_zz": 2.652, "gap_ev": {"r2scan": 3.86, "hse06": 5.084, "dielectric_dependent_pbe0": 7.115, "dielectric_dependent_pbe0_with_vibrations": 6.617}, "cations": {"Si": {"anions_around": 4.0, "median_bond_angstrom": 1.627}, "Ti": {"anions_around": 5.125, "median_bond_angstrom": 1.889}}, "largest_force_left_ev_angstrom": 0.05, "structure_from_learned_potential": {"lattice_angstrom": [[11.811, 0.0, 0.0], [0.0, 11.811, 0.0], [0.0, 0.0, 11.811]], "sites_fractional": [["N", 0.7524, 0.1427, 0.4939], ["O", 0.1519, 0.9967, 0.6443], ["O", 0.9737, 0.7624, 0.4024], ["O", 0.745, 0.2492, 0.9106], ["Si", 0.4697, 0.6778, 0.8918], ["Si", 0.8608, 0.0482, 0.51], ["Si", 0.0522, 0.6715, 0.3336], ["Si", 0.0698, 0.4227, 0.1647], ["O", 0.4035, 0.2012, 0.1457], ["O", 0.3193, 0.603, 0.5771], ["O", 0.3748, 0.0038, 0.6649], ["Si", 0.6849, 0.2681, 0.0357], ["O", 0.1746, 0.7376, 0.3189], ["O", 0.899, 0.3934, 0.8524], ["Si", 0.0835, 0.1934, 0.1036], ["Ti", 0.877, 0.5748, 0.0842], ["Si", 0.781, 0.3394, 0.8094], ["O", 0.3524, 0.4122, 0.1705], ["O", 0.2989, 0.5194, 0.3609], ["Si", 0.3791, 0.5788, 0.4543], ["O", 0.9341, 0.7064, 0.0013], ["Si", 0.0663, 0.9899, 0.166], ["O", 0.6124, 0.0213, 0.6449], ["Si", 0.4509, 0.1692, 0.0232], ["O", 0.3507, 0.6293, 0.1662], ["O", 0.3767, 0.0603, 0.9842], ["Si", 0.3811, 0.2969, 0.2378], ["O", 0.6953, 0.3686, 0.3848], ["O", 0.4893, 0.5021, 0.4736], ["O", 0.9081, 0.3765, 0.4809], ["O", 0.5128, 0.9667, 0.8308], ["O", 0.1765, 0.7048, 0.0416], ["O", 0.7637, 0.7481, 0.2792], ["Si", 0.0183, 0.4197, 0.4095], ["O", 0.7219, 0.9219, 0.8173], ["O", 0.4088, 0.7024, 0.4063], ["N", 0.9877, 0.1129, 0.1837], ["O", 0.4909, 0.1787, 0.7439], ["O", 0.963, 0.8859, 0.1868], ["Si", 0.6709, 0.0281, 0.0453], ["Si", 0.9918, 0.3574, 0.9445], ["Si", 0.4908, 0.0448, 0.7236], ["O", 0.2907, 0.2823, 0.7613], ["Ti", 0.0396, 0.7671, 0.0802], ["N", 0.6751, 0.4387, 0.8211], ["O", 0.629, 0.38, 0.5907], ["O", 0.7536, 0.5701, 0.9933], ["N", 0.9865, 0.4576, 0.0514], ["Si", 0.5939, 0.4552, 0.7024], ["O", 0.5528, 0.804, 0.2813], ["Si", 0.1661, 0.2465, 0.803], ["Si", 0.882, 0.1567, 0.0947], ["Ti", 0.6745, 0.4408, 0.2426], ["O", 0.1111, 0.3494, 0.8745], ["O", 0.0987, 0.9217, 0.0431], ["O", 0.3559, 0.3276, 0.5076], ["O", 0.7832, 0.2452, 0.1341], ["O", 0.9855, 0.0998, 0.53], ["Si", 0.6181, 0.0851, 0.5025], ["Si", 0.6065, 0.7047, 0.5917], ["O", 0.3922, 0.7432, 0.9834], ["Ti", 0.2301, 0.0176, 0.9619], ["O", 0.6353, 0.7017, 0.4576], ["Si", 0.64, 0.7025, 0.3172], ["O", 0.1602, 0.5194, 0.1956], ["O", 0.6079, 0.5785, 0.2691], ["O", 0.5729, 0.9704, 0.4433], ["O", 0.799, 0.2936, 0.6822], ["Ti", 0.8805, 0.8421, 0.3147], ["O", 0.8056, 0.5027, 0.2067], ["N", 0.5963, 0.1491, 0.042], ["O", 0.831, 0.9725, 0.6233], ["Si", 0.72, 0.9242, 0.6821], ["Si", 0.1067, 0.1163, 0.5927], ["O", 0.5255, 0.5633, 0.9412], ["O", 0.9997, 0.386, 0.2768], ["Si", 0.4224, 0.2879, 0.7949], ["O", 0.3363, 0.9057, 0.3717], ["N", 0.6204, 0.9039, 0.0282], ["O", 0.5741, 0.7574, 0.854], ["O", 0.2983, 0.8434, 0.1628], ["Si", 0.3043, 0.7291, 0.0861], ["Si", 0.239, 0.8586, 0.2875], ["Ti", 0.5062, 0.3449, 0.4669], ["Si", 0.2937, 0.5216, 0.2243], ["Si", 0.362, 0.7054, 0.6565], ["Si", 0.2591, 0.9343, 0.7016], ["O", 0.2776, 0.2558, 0.3181], ["O", 0.5325, 0.1877, 0.5015], ["O", 0.043, 0.5565, 0.4064], ["O", 0.4699, 0.4046, 0.7399], ["Si", 0.6079, 0.8844, 0.8911], ["O", 0.6027, 0.5886, 0.6627], ["O", 0.1775, 0.0933, 0.1046], ["Si", 0.2419, 0.2787, 0.4492], ["O", 0.3904, 0.6575, 0.7811], ["N", 0.6326, 0.396, 0.0674], ["O", 0.0916, 0.208, 0.6946], ["O", 0.694, 0.7983, 0.639], ["O", 0.1443, 0.3113, 0.1309], ["Si", 0.6435, 0.4926, 0.9574], ["O", 0.1439, 0.956, 0.2756], ["O", 0.1776, 0.1363, 0.8854], ["O", 0.8545, 0.9642, 0.4007], ["O", 0.1322, 0.3613, 0.4584], ["Ti", 0.4732, 0.8439, 0.4048], ["O", 0.2011, 0.1599, 0.5045], ["O", 0.8055, 0.0474, 0.0553], ["Ti", 0.7701, 0.3119, 0.5219], ["O", 0.9926, 0.6639, 0.2054], ["O", 0.2704, 0.8062, 0.6539], ["O", 0.4949, 0.3267, 0.3097], ["O", 0.4368, 0.2729, 0.9317], ["O", 0.2453, 0.9254, 0.8374], ["O", 0.4802, 0.7646, 0.6026], ["N", 0.9774, 0.2243, 0.0056]]}, "structure_after_r2scan": {"lattice_angstrom": [[11.841, -0.249, 0.146], [-0.249, 11.838, 0.272], [0.146, 0.272, 11.637]], "sites_fractional": [["N", 0.7607, 0.1456, 0.4855], ["O", 0.1496, 0.9868, 0.6441], ["O", 0.9774, 0.7565, 0.4154], ["O", 0.7407, 0.2453, 0.9176], ["Si", 0.4691, 0.6718, 0.8906], ["Si", 0.8648, 0.0509, 0.5063], ["Si", 0.0592, 0.6733, 0.3463], ["Si", 0.0695, 0.4237, 0.1602], ["O", 0.4016, 0.211, 0.1456], ["O", 0.3165, 0.6023, 0.5767], ["O", 0.3744, 0.0002, 0.6584], ["Si", 0.6825, 0.2627, 0.0454], ["O", 0.1835, 0.7407, 0.3307], ["O", 0.8958, 0.3914, 0.8475], ["Si", 0.0776, 0.1938, 0.1042], ["Ti", 0.8726, 0.5666, 0.0674], ["Si", 0.7759, 0.3354, 0.81], ["O", 0.3588, 0.4257, 0.1629], ["O", 0.3006, 0.5174, 0.3615], ["Si", 0.3796, 0.5797, 0.4534], ["O", 0.9321, 0.7089, 0.0094], ["Si", 0.068, 0.9917, 0.1724], ["O", 0.6106, 0.024, 0.6409], ["Si", 0.4491, 0.1678, 0.0268], ["O", 0.3499, 0.6425, 0.1717], ["O", 0.3721, 0.0596, 0.9924], ["Si", 0.3851, 0.3091, 0.232], ["O", 0.6922, 0.3722, 0.383], ["O", 0.489, 0.5062, 0.475], ["O", 0.909, 0.374, 0.486], ["O", 0.5049, 0.9646, 0.8314], ["O", 0.176, 0.7122, 0.0418], ["O", 0.772, 0.7438, 0.2795], ["Si", 0.0237, 0.417, 0.413], ["O", 0.7151, 0.9287, 0.8199], ["O", 0.4139, 0.7047, 0.4011], ["N", 0.9826, 0.1069, 0.19], ["O", 0.4864, 0.1768, 0.7373], ["O", 0.9666, 0.882, 0.1964], ["Si", 0.6602, 0.022, 0.0542], ["Si", 0.9893, 0.3557, 0.9389], ["Si", 0.4875, 0.0436, 0.7199], ["O", 0.2897, 0.2777, 0.7583], ["Ti", 0.0403, 0.7665, 0.0893], ["N", 0.6718, 0.432, 0.8182], ["O", 0.6347, 0.3892, 0.5859], ["O", 0.7536, 0.5658, 0.976], ["N", 0.9886, 0.456, 0.0435], ["Si", 0.5952, 0.457, 0.6983], ["O", 0.5657, 0.8106, 0.2759], ["Si", 0.162, 0.2417, 0.799], ["Si", 0.8757, 0.1507, 0.1038], ["Ti", 0.6666, 0.4444, 0.2424], ["O", 0.1065, 0.3454, 0.8626], ["O", 0.0988, 0.9242, 0.0483], ["O", 0.3614, 0.3238, 0.5063], ["O", 0.7802, 0.239, 0.142], ["O", 0.9929, 0.0979, 0.5209], ["Si", 0.6236, 0.0894, 0.4952], ["Si", 0.6053, 0.7109, 0.592], ["O", 0.3925, 0.7409, 0.9772], ["Ti", 0.226, 0.0157, 0.9651], ["O", 0.6369, 0.7055, 0.4569], ["Si", 0.643, 0.7048, 0.3148], ["O", 0.1643, 0.518, 0.1893], ["O", 0.6064, 0.5828, 0.2672], ["O", 0.5775, 0.9779, 0.4345], ["O", 0.789, 0.285, 0.6843], ["Ti", 0.8844, 0.837, 0.3278], ["O", 0.8028, 0.507, 0.2], ["N", 0.59, 0.1426, 0.0539], ["O", 0.8319, 0.9826, 0.6288], ["Si", 0.7165, 0.9307, 0.6835], ["Si", 0.1092, 0.108, 0.5912], ["O", 0.5251, 0.5578, 0.941], ["O", 0.9998, 0.3901, 0.2795], ["Si", 0.4211, 0.2833, 0.7891], ["O", 0.3471, 0.9103, 0.3635], ["N", 0.6081, 0.8991, 0.0322], ["O", 0.573, 0.7581, 0.8509], ["O", 0.2989, 0.8521, 0.1552], ["Si", 0.3037, 0.7368, 0.0836], ["Si", 0.2454, 0.8632, 0.2862], ["Ti", 0.5122, 0.3516, 0.4649], ["Si", 0.2949, 0.5256, 0.2226], ["Si", 0.3592, 0.7019, 0.6576], ["Si", 0.2574, 0.9288, 0.7024], ["O", 0.2789, 0.2674, 0.3149], ["O", 0.5457, 0.1948, 0.4971], ["O", 0.0532, 0.5529, 0.417], ["O", 0.4688, 0.4034, 0.7316], ["Si", 0.5988, 0.8846, 0.8939], ["O", 0.6035, 0.593, 0.6655], ["O", 0.1716, 0.0975, 0.1079], ["Si", 0.2454, 0.2792, 0.4489], ["O", 0.39, 0.6474, 0.7817], ["N", 0.632, 0.3901, 0.0701], ["O", 0.0909, 0.1974, 0.6918], ["O", 0.6909, 0.8079, 0.636], ["O", 0.1393, 0.3124, 0.1292], ["Si", 0.6399, 0.486, 0.9532], ["O", 0.1485, 0.9549, 0.2796], ["O", 0.1704, 0.1337, 0.8886], ["O", 0.8543, 0.9601, 0.4058], ["O", 0.1332, 0.3537, 0.4609], ["Ti", 0.48, 0.8478, 0.3976], ["O", 0.2093, 0.1552, 0.5043], ["O", 0.7943, 0.0417, 0.0703], ["Ti", 0.7691, 0.3097, 0.5231], ["O", 0.0065, 0.6648, 0.2174], ["O", 0.269, 0.8001, 0.6624], ["O", 0.4989, 0.3405, 0.3031], ["O", 0.4418, 0.2691, 0.9265], ["O", 0.244, 0.9273, 0.8411], ["O", 0.4788, 0.7652, 0.6001], ["N", 0.9715, 0.2227, 0.0078]]}, "run_times": ["r²SCAN and HSE06 on the channel's crystal in our DFT code (8 atoms): 8 s on 16 vCPUs (Intel Xeon).", "melt, quench and vibrations of the glass with PET-MAD, 6 runs (116 atoms): 2,561 to 2,648 s each on 4 vCPUs (AMD EPYC).", "r²SCAN relaxation of the glass in our DFT code, 6 runs (116 atoms): 139 to 370 s each on 16 vCPUs (Intel Xeon).", "levels of the glass in our DFT code, once with HSE06 and twice with dielectric-dependent PBE0, 6 runs (116 atoms): 276 to 743 s each on 16 vCPUs (Intel Xeon).", "melt and quench of the insulator on the channel with PET-MAD, 10 runs (281 atoms): 1,237 to 2,406 s each on 16 vCPUs (AMD EPYC).", "r²SCAN relaxation of the stack in our DFT code, 10 runs (377 atoms): 210 to 534 s each on 16 vCPUs (Intel Xeon)."]}